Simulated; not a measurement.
{"formula": "Sc2NiAg", "space_group": "Fm-3m", "property": "plasma frequency and Fermi velocity", "method": {"name": "r²SCAN", "program": "The DFT code and BoltzTraP2 26.3.1", "known_error": "In our tests on 28 metals, its plasma frequencies missed the measured ones by 13% in the median and were mostly too high, most of all in the magnets Fe and FeSn, at 1.7 and 2.6 times the measured."}, "notes": ["BoltzTraP2 interpolated the bands from 256 irreducible k-points. The sums over the Fermi surface are at 300 K, without spin–orbit coupling. The plasma frequency is Drude's, unscreened. All electrons are taken to have one mean free path λ, which isn't calculated. Correlations that make electrons heavier are left out."], "caution": "The crystal's structure or ground state is in some doubt; see the notes after the results.", "structure": {"cell": {"a": 6.577}, "sites": [["Sc", "8c", 0.25, 0.25, 0.25], ["Ni", "4a", 0, 0, 0], ["Ag", "4b", 0.5, 0.5, 0.5]], "relaxed_in": "r²SCAN", "starting_structure": "a calculated one from the Alexandria database"}, "values": {"plasma_frequency_eV": 5.58, "rms_fermi_velocity_1e5_m_per_s": 5.37, "resistivity_times_mean_free_path_1e-16_ohm_m2": 8.67}, "ground_state": {"method": "r²SCAN", "program": "dft", "energy_above_hull_meV_per_atom": 58, "magnetic_order": "none"}, "notes_on_the_results": {"notes": ["On their own k-mesh, these sums have 0.74 states per eV and atom at the Fermi level.", "The remaining notes are on the crystal's structure and ground state.", "Another structure of this formula, one from Alexandria in space group P4/mmm, lies 55 meV per atom below the crystal."]}, "run_times": {"this_property": ["r²SCAN single point with band energies, 5 runs (4 atoms, 9×9×9 k-mesh): from 7 s (bands at 45 k-points) to 18 s (bands at 320 k-points) on 4 vCPUs (Intel Xeon), summing to 63 s.", "BoltzTraP2, band interpolation and Boltzmann transport, 3 runs (4 atoms, 4 bands): from 8 s (45 irreducible k-points) to 8 s (256 irreducible k-points) on 4 vCPUs (Intel Xeon), summing to 24 s.", "Together these used 5.8 vCPU-minutes."]}}